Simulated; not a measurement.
{"formula": "Sr2Pd2Pb", "space_group": "C2/c", "property": "orbital make-up of the electronic states", "method": {"name": "r²SCAN, with Löwdin's projections of the states", "program": "our DFT code", "known_error": "In our tests on 61 crystals, our DFT code and VASP agreed within 0.05 eV on a centre and 1 point on a share nine times in ten, but another choice of orbitals often changes a share by 10 to 60% of itself, and typically moves a centre by 0.1 eV, or by 0.3 for an early metal's d and 0.7 for a metal's p."}, "notes": ["Our DFT code projects the states on free atoms' orbitals, made orthogonal by Löwdin's method, and our own script averages over energy, so counts and shares are approximate.", "A shell's centre is the mean energy of the middle 80% of its filled states, over all its element's atoms, and its marks are the means around their 10% and 90% points. Its count includes its share of the bonds, so a formally empty shell has one too.", "Energies are from the Fermi level, and states are counted down to −12 eV, or −17 for Pb 6s and Pb 6p. A shell may have gaps between its marks, so its centre is a mean and needn't be a level. Weight in a distant band can pull a mark far out, and the centre too.", "Densities of states are of both spins, and are converged to about 5%, except beside narrow peaks and in dips. Those at the Fermi level are averaged over about 0.1 eV, so beside a steep edge they take in its tail.", "The rest of the states lies in shells that aren't named, such as most elements' outer s, or in no orbital, as between the atoms. Most metals' empty p shells aren't projected on, so their neighbours' counts and shares take in part of that weight.", "The empty d shell of Sr is projected on for the shares, and not for the counts.", "The d shell of Sr is wide enough to take in part of the neighbours' states, so its weight at the Fermi level can be too high.", "These states are calculated without spin–orbit coupling, which would split Pb 6p."], "structure": {"cell": {"a": 10.544, "b": 5.991, "c": 8.557, "beta": 103.82}, "sites": [["Sr", "8f", 0.1481, 0.1484, 0.1476], ["Pd", "8f", 0.1365, 0.3628, 0.4953], ["Pb", "4e", 0, 0.6445, 0.25]], "relaxed_in": "r²SCAN", "starting_structure": "a calculated one from the Open Quantum Materials Database"}, "values": {"filled_shells": {"Pd 4d": {"electrons_per_atom": 9.6, "centre_eV": -2.81, "lower_mark_eV": -3.7, "upper_mark_eV": -1.9}, "Pb 6s": {"electrons_per_atom": 1.7, "centre_eV": -8.86, "lower_mark_eV": -9.3, "upper_mark_eV": -4.1}, "Pb 6p": {"electrons_per_atom": 3.4, "centre_eV": -2.25, "lower_mark_eV": -4.0, "upper_mark_eV": -0.3}}, "states_at_the_fermi_level_per_eV_per_atom": 0.63, "mean_states_per_eV_per_atom_in_ranges_from_the_fermi_level": {"−1.5 to 0 eV": 0.44, "−0.3 to 0 eV": 0.57, "0 to 0.3 eV": 0.62, "0 to 1.5 eV": 0.48}, "shares_at_the_fermi_level_percent": {"Sr 4d": 32, "Pb 6p": 31, "Pd 4d": 21, "Pb 6s": 1, "the rest": 15}, "states_at_the_fermi_level_per_eV_per_atom_of_its_element": {"Sr 4d": 0.49, "Pd 4d": 0.33, "Pb 6s": 0.033, "Pb 6p": 0.97}}, "ground_state": {"method": "r²SCAN", "program": "our DFT code", "energy_above_hull_meV_per_atom": 18, "magnetic_order": "none"}, "notes_on_the_results": {"notes": ["Within 1.5 eV of the Fermi level the density of states, per eV and atom and averaged over about 0.1 eV, is highest (0.68) at +1.05 eV. Within 1.5 eV of the Fermi level it is lowest (0.27) at +0.75 eV."]}, "run_times": {"this_property": ["Our DFT code, r²SCAN single point with density of states, 2 runs (10 atoms, 245 k-points, 1,352-point k-mesh for the density of states): 55 to 76 s each on 16 vCPUs (Intel Xeon).", "Of these, the runs added for the analysis of the shells (methods run: r²SCAN) used 15 vCPU-minutes.", "Of these, the runs added for the analysis of the Fermi level (methods run: r²SCAN) used 20 vCPU-minutes.", "A calculation may also rest on runs that weren't added for it."]}}